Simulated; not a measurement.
{"formula": "LiCl", "space_group": "Fm-3m", "property": "an insulator's gap by self-consistent GW, with excitons in the screening", "method": {"name": "QSGW with the vertex, starting from the crystal as relaxed in r²SCAN", "program": "VASP 6.6.1; our DFT code", "as_run": ["QSGW with the vertex, by VASP on top of our DFT code's G₀W₀, on the structure that r²SCAN relaxed in our DFT code, without spin–orbit coupling or phonons. Starting from HSE06, the levels and orbitals are iterated in both G and the screening, first plainly and then with the attraction between electrons and holes in the screening."], "by_quantity": ["band gap, least direct gap: QSGW with the vertex"], "in_general": "Quasiparticle self-consistent GW, with a vertex that adds the attraction between electrons and holes to its screening, and so removes most of plain QSGW's excess. A like method missed measured gaps by 0.3 eV on average over 101 crystals (Großmann and colleagues, 2025). Spin–orbit coupling and phonons, which both narrow gaps, are left out. Our DFT code calculates the first step and VASP the further cycles. Our own scripts extrapolate the first step in plane waves and k-points, add the cycles' change, corrected for their coarse mesh, and interpolate onto denser bands.", "caveats": ["The vertex's step is from 27 k-points, with 4 filled bands and 46 empty ones. The numerical error is about ±0.17 eV, its largest part from the vertex's bands and cycles."]}, "notes": ["QSGW with the vertex, by VASP on top of our DFT code's G₀W₀, on the structure that r²SCAN relaxed in our DFT code, without spin–orbit coupling or phonons. Starting from HSE06, the levels and orbitals are iterated in both G and the screening, first plainly and then with the attraction between electrons and holes in the screening.", "The attraction between electrons and holes makes the electrons screen more strongly, and that is what narrows the gap."], "caution": "Some of these results are doubtful; see the notes after them.", "values": {"band_gap_by_QSGW_with_the_vertex_in_eV": 9.67, "least_direct_gap_by_QSGW_with_the_vertex_in_eV": 9.67}, "structure": {"cell": {"a": 5.113}, "sites": [["Li", "4a", 0, 0, 0], ["Cl", "4b", 0.5, 0.5, 0.5]], "relaxed_in": "r²SCAN", "starting_structure": "a measured one from the Crystallography Open Database"}, "notes_on_the_results": {"notes": ["Band gap by QSGW with the vertex: 9.67 eV, direct, at Γ. Other k-points, in another valley or along a flat band, lie so near an edge in energy that whether the gap is direct is too close to tell.", "Between the two edge states HSE06 gives a gap of 7.79 eV, one step of GW from it gives 9.71, QSGW gives 10.59 and QSGW with the vertex gives 9.67."], "on_the_method": {"uncertainty_of_the_calculation": {"band gap": "0.17 eV"}}}, "run_times": {"this_calculation": ["Our DFT code, G₀W₀@HSE06 quasiparticle energies with their ground state, 2 runs (2 atoms, 81 bands, 100 eV screening cutoff): 21 s (4×4×4 k-mesh) and 50 s (128 k-points) on 4 vCPUs (Intel Xeon).", "Our DFT code, G₀W₀@r²SCAN quasiparticle energies with their ground state, 4 runs (2 atoms, 16 k-points): from 1 s (81 bands, 100 eV screening cutoff) to 60 s (1,120 bands, 600 eV screening cutoff) on 4 vCPUs (Intel Xeon), summing to 88 s.", "Our DFT code, r²SCAN single point with band energies, 2 runs (2 atoms, 7×7×7 k-mesh): 1 s (bands at 5 k-points) and 2 s (bands at 3 k-points) on 4 vCPUs (Intel Xeon)."]}}